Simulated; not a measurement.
{"formula": "Li2NpSnBr8", "space_group": "P-1", "property": "Mössbauer parameters", "of": {"nucleus": "237Np"}, "method": {"name": "r²SCAN", "program": "dft", "known_error": "In our tests its isomer shifts missed 6 measured ones by 6 mm/s on average, of a range of 92."}, "notes": ["The parameters are for atoms at rest. They are calculated with harder PAW data than usual. Velocities are for the γ ray of 59.54 keV. They are calculated without the U, on the structure and in the magnetic order that r²SCAN+U gave. The coupling is eQVzz, for the ground level's tabulated quadrupole moment Q of +3886 mb (Stone, IAEA, INDC(NDS)-0833, 2021).", "The isomer shift is against NpAl₂, from the density at the nucleus by a straight line that is fitted to the measured shifts of 6 sites. So few sites, of which only one is in a metal, make the known error itself unsure. The one of Np(VI) was missed by 16 mm/s when it was left out of the fit. We haven't compared this nucleus's calculated couplings with measured ones.", "Spin–orbit coupling is left out, which can move the gradients at and beside Np and Sn. In our tests it moved some heavy elements' by next to nothing, and Bi's in Bi₂Se₃ by over half.", "The gradients are those of the magnetic state, whose order, uneven filling of the orbitals or slight distortion can give a site a gradient or an asymmetry that the structure's symmetry forbids.", "The remaining notes are on the crystal's structure and ground state.", "The ground state's moments on neptunium are the spins alone, without the orbital moments that spin–orbit coupling brings. The real moments on neptunium, and their order, may be quite different, or they may vanish.", "r²SCAN+U can choose the wrong magnetic order, or give one to a crystal that really has none."], "caution": "The crystal's structure or ground state is in some doubt; see the notes after the results.", "structure": {"cell": {"a": 6.894, "b": 7.022, "c": 8.729, "alpha": 72.54, "beta": 89.72, "gamma": 78.07}, "sites": [["Li", "2i", 0.4582, 0.3528, 0.6752], ["Np", "1a", 0, 0, 0], ["Sn", "1b", 0, 0, 0.5], ["Br", "2i", 0.105, 0.2512, 0.7053], ["Br", "2i", 0.119, 0.2273, 0.1778], ["Br", "2i", 0.3724, 0.7529, 0.0456], ["Br", "2i", 0.3987, 0.7365, 0.5639]], "relaxed_in": "r²SCAN+U (U = 1 eV on Np)", "starting_structure": "a calculated one from the Alexandria database"}, "values": {"sites": {"Np": {"isomer_shift_mm_per_s": -1, "quadrupole_coupling_mm_per_s": null}}}, "ground_state": {"method": "r²SCAN+U", "program": "dft", "energy_above_hull_meV_per_atom": 66, "magnetic_order": "ferromagnetic", "kind_of_order_is_decided_in_this_method": false}, "notes_on_the_results": {"notes": ["At Np the calculation gives a quadrupole coupling eQVzz of +28.04 mm/s, from Vzz = +14.3 at 89° to its shortest bond (to Br) and η = 0.32, with Vzz in 10²¹ V/m².", "No quadrupole coupling is given as a value, since the f shell may be partly filled, and this calculation can't be relied on for which of its orbitals are filled.", "No hyperfine field is given, since at Np it usually comes mostly from the 5f electrons' orbital moment, which needs spin–orbit coupling.", "The remaining notes are on the crystal's structure and ground state.", "The magnetic order is undecided, since the lowest states are too close to rank with confidence.", "The gap depends on the order: in r²SCAN+U and on the same k-points, another state, with opposed spins and no net moment, has a gap that is 0.06 eV wider.", "The electrons with a U may settle in several states, and this is the lowest that a search found in this cell."]}, "run_times": {"this_property": ["r²SCAN single point (12 atoms, 24 k-points, spin-polarised): 97 s on 4 vCPUs (Intel Xeon).", "r²SCAN single point (12 atoms, 120 k-points, spin-polarised): 73 s on 16 vCPUs (Intel Xeon).", "r²SCAN single point with electric field gradients (12 atoms, 120 k-points, spin-polarised, 800 eV cutoff): 4.2 min on 16 vCPUs (Intel Xeon).", "Together these used 92 vCPU-minutes."]}}